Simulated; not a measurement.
{"formula": "LiMg2RuH7", "space_group": "P6_3/mmc", "property": "large polarons", "method": {"name": "r²SCAN, by Fröhlich's model and Feynman's solution of it, from the band masses, the Born charges and the vibrations at Γ", "program": "dft", "known_error": "In our tests on six simple semiconductors and halides, the electrons' coupling lay within 20% of the value that follows from measurements in five (listed by Devreese, arXiv:cond-mat/0004497) and was half of it in CuCl (whose measured phonon we took from memory), and holes, edges of d or f bands and compounds of Pb, Bi or Po weren't tested."}, "notes": ["Masses are in electron masses, at the polar phonons' energy from each band edge, and α is the Fröhlich coupling. The model leaves out short-range forces, which can trap a carrier whatever its α.", "The remaining notes are on the crystal's structure and ground state.", "The gap in r²SCAN is typically 20 to 30% too narrow, by our tests."], "caution": "Some of these results are doubtful; see the notes after them.", "structure": {"cell": {"a": 4.676, "c": 10.605}, "sites": [["Li", "2b", 0, 0, 0.25], ["Mg", "4f", "1/3", "2/3", 0.0755], ["Ru", "2a", 0, 0, 0], ["H", "2c", "1/3", "2/3", 0.25], ["H", "12k", 0.1658, 0.3316, 0.5951]], "relaxed_in": "r²SCAN", "starting_structure": "a measured one, of the deuterated compound, from the Crystallography Open Database"}, "values": {"electron_frohlich_coupling": null, "electron_polaron_binding_meV": null, "electron_polaron_mass_m_e": null, "hole_frohlich_coupling": null, "hole_polaron_binding_meV": null, "hole_polaron_mass_m_e": null, "mean_longitudinal_polar_phonon_meV": null}, "ground_state": {"method": "r²SCAN", "program": "dft", "energy_above_hull_meV_per_atom": 0, "magnetic_order": "none"}, "notes_on_the_results": {"notes": ["A vibration at Γ is imaginary, at 102i cm⁻¹, so the crystal would distort. That vibration's kinetic energy is 100% H.", "ε∞ is 3.93. What follows is for the undistorted crystal, and leaves out any vibration that stays imaginary with the long wave's own field. By the others, 1/ε∞ − 1/ε₀, as a mean over directions, is 0.190. The longitudinal polar modes that screen most lie between 32 and 199 meV. One mean stands for them only roughly. Of all this, only ε∞ counts as a value.", "Electrons, at M: the conductivity mass is 0.78, and α uses ⟨√m⟩² = 0.83. Summed over the polar modes, α is 2.92, and with a mean phonon of 52 meV the length √(ħ/2mω) is 9.4 Å. The polaron is bound by 158 meV, and its mass is 1.5. None of these numbers for the electrons counts as a value, since the crystal would distort.", "Holes, at M: the conductivity mass is 4.1, and α uses ⟨√m⟩² = 4.4. Summed over the polar modes, α is 6.80, and with a mean phonon of 52 meV the length √(ħ/2mω) is 4.1 Å. The polaron is bound by 404 meV, and its mass is 77. The polaron's binding and mass are unsure, since so strongly coupled a carrier may well trap itself and hop, which a large polaron's model doesn't describe. None of these numbers for the holes counts as a value, since the crystal would distort."]}, "run_times": {"this_property": ["r²SCAN DFPT Γ-point phonons, permittivity and Born charges with their ground state (22 atoms, 75 k-points, further k-points of its own for the field's response): 27 s on 16 vCPUs (AMD EPYC).", "r²SCAN single point with band energies (22 atoms, 75 k-points, bands at 49 k-points): 6 s on 16 vCPUs (AMD EPYC).", "Together these used 8.8 vCPU-minutes."]}}